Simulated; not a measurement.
{"formula": "KAsClF3", "space_group": "P-1", "property": "effective masses", "method": {"name": "r²SCAN without spin–orbit coupling or phonons, as the bare bands' conductivity masses, averaged over each edge's carriers at 300 K", "program": "The DFT code and BoltzTraP2 26.3.1"}, "notes": ["A carrier's mass is the harmonic mean over directions.", "The distance to the next band is the least at one k-point, among the states within 0.1 eV of the edge.", "Coordinates of k are in the reciprocal axes of the conventional cell.", "The remaining notes are on the crystal's structure and ground state.", "The gap of a halide in r²SCAN is typically 25 to 35% too narrow, by our tests."], "caution": "Some of these results are doubtful; see the notes after them.", "structure": {"cell": {"a": 4.546, "b": 7.243, "c": 8.028, "alpha": 111.26, "beta": 99.49, "gamma": 104.8}, "sites": [["K", "2i", 0.036, 0.3375, 0.1893], ["As", "2i", 0.3335, 0.1578, 0.7118], ["Cl", "2i", 0.4339, 0.7655, 0.5794], ["F", "2i", 0.2665, 0.1187, 0.9125], ["F", "2i", 0.2551, 0.7503, 0.1815], ["F", "2i", 0.35, 0.4262, 0.8087]], "relaxed_in": "r²SCAN", "starting_structure": "a calculated one from the Open Quantum Materials Database"}, "values": {"electron_mass_mₑ": 6.4, "electron_masses_by_direction_mₑ": {"at 9° from a": 2.8, "at 11° from the normal to the ac plane": 12, "at 10° from c": 31}, "electron_density_of_states_mass_mₑ": 9.7, "effective_density_of_conduction_states_at_300_K_per_cm3": 7.6e+20, "conduction_bottom_at": "near k = (0.52, −0.36, 0.31)", "distance_to_the_next_conduction_band_eV": 0.01, "hole_mass_mₑ": 6.3, "hole_masses_by_direction_mₑ": {"at 10° from b": 3.1, "at 27° from a": 9.3, "at 11° from the normal to the ab plane": 23}, "hole_density_of_states_mass_mₑ": 7.8, "effective_density_of_valence_states_at_300_K_per_cm3": 5.4e+20, "valence_top_at": "zone-boundary point k = (0, 0, 0.5)", "distance_to_the_next_valence_band_eV": 0.1}, "ground_state": {"method": "r²SCAN", "program": "dft", "energy_above_hull_meV_per_atom": 0, "magnetic_order": "none"}, "notes_on_the_results": {"notes": ["HSE06 puts the conduction bottom at zone-boundary point k = (0, 0.5, −0.5), so the electrons' masses may differ from these."], "on_the_method": {"known_error": "We have no test on bands as narrow as its electrons' and holes', whose masses depend strongly on the functional, and whose real carriers often hop as small polarons."}}, "run_times": {"this_property": ["r²SCAN single point with band energies, 5 runs (12 atoms, 45 k-points): from 6 s (bands at 311 k-points) to 20 s (bands at 320 k-points) on 16 vCPUs, summing to 48 s.", "r²SCAN single point with band energies (12 atoms, 45 k-points, bands at 1 k-point): 9 s on 4 vCPUs (Intel Xeon).", "BoltzTraP2, band interpolation and Boltzmann transport (12 atoms, 5 bands, 542 irreducible k-points): 9 s on 4 vCPUs (AMD EPYC).", "Together these used 14 vCPU-minutes."]}}